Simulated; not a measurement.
{"material": "amorphous TiO₂ on Ge₇Sn", "family": "amorphous insulators on silicon, germanium and other cubic channels", "design": {"channel": "Ge7Sn", "host": "Ti", "guest": null, "share": 0.3, "nitrogen": 0}, "what": "band alignment of amorphous TiO₂ and Ge₇Sn(001), as the mean of 10 stacks", "method": "A stack is periodic, with two abrupt interfaces on Ge₇Sn(001), and has no native oxide, interlayer or hydrogen. No fixed charge is added. The insulator has just enough extra anions to take the electrons of the faces' cut bonds. The channel is an unstrained, ordered cell of eight atoms, and not a random alloy. The insulator was melted and quenched between the faces by the learned potential PET-MAD, with every mass set to 25 u, under restraints that keep the channel whole, its back bonds free of anions, the anions apart and the film unpolarised. Then r²SCAN relaxed it for up to about eight steps at one k-point, with the channel's inner planes held, and lined up the two sides by the potentials at their atoms. The insulator's edges are medians over 6 cells of the glass alone, which PET-MAD quenched and r²SCAN relaxed. They are from PBE0 with 1/ε∞ of exact exchange, in one snapshot of PET-MAD's zero-point and 300 K vibrations. The channel's edges are HSE06's at r²SCAN's lattice, with the valence edge raised as spin–orbit coupling raises r²SCAN's. The code is our DFT code, but for the channel's lattice and spin–orbit shift and the glass's ε∞, which are VASP's. VASP is version 6.6.1, in our patched build r9 for the channel, and our patched build r10 for the permittivity. Stacks and cells of the glass are tested by their structures, with limits of our own, and those that fail are left out of the means. A stack fails if no chain of bonds leads through its insulator, if it holds a molecule of N₂, or if it partly crystallised. A cell of the glass fails for either of the last two reasons, and also counts as partly crystallised if neighbouring cations' bond-order vectors q₆ overlap by over 0.5 on average. One with a bond between two anions is also run in r²SCAN on 2×2×2 k-points, and fails unless it has a gap of at least 0.5 eV there. Any that fail several tests are counted under only one. The method's own check against measurements was made without these tests. In 4 of the 6 cells of the glass that count, the conduction edge passes over a different number of empty levels in the snapshot than at rest, so its shift with the vibrations is partly a change of level. PET-MAD gives forces in two ways, as the gradient of its energy and by a quicker direct prediction, which needn't agree with it. The glass alone was quenched with the gradient. The stacks, and the glasses in the method's own check against measurements, were quenched with the direct forces. On average, the middles of the stacks' films are 101% as dense as the glass. In 1 of the 10 stacks that count, the potential bends inside the channel as if that had lost electrons to the film. The optical permittivity is from r²SCAN in VASP.", "check_against_measurements": {"summary": "This method failed its check, against internal photoemission from one group on 12 channels and photoemission from seven groups on silicon. Between channels, a change in the insulator's conduction edge over the channel's valence edge was 0.68 eV off (root mean square), where 0.5 was allowed and predicting no change gives 0.70. A change of insulator was 0.69 eV off for electrons, against 0.64, and 0.87 for holes, against 0.92. Without silica, both were about twice as far off as predicting no change. Against internal photoemission, the conduction edges of insulators other than silica lay 0.5 eV too low on silicon, on average, and 0.5 eV too high on germanium. Barriers for holes were 0.7 eV too high on average, and Al₂O₃'s and HfO₂'s on silicon 0.9 to 2.3 eV too high. Nine of the alloy channels weren't compared, SiGe among them. The channel's gap, which the barrier for electrons subtracts, is unchecked, as are the density, the permittivity and the bonds.", "properties": {}}, "caveats": ["The potential feels no long-range field, and it sets where the ions near the interface end up, and so the interface's dipole. Melting eight pairs again in r²SCAN moved their mean barriers by up to 0.7 eV, and the standard errors leave that out.", "A stack has a gap if r²SCAN gives it over 0.3 eV at its one k-point. The others are averaged in, and the mean is unsound if they are the majority.", "By our own rule, a cell is partly crystallised if its cations' strongest Bragg peak is over half a perfect crystal's. Glassy ones have 0.15 to 0.4 of it, and some lie between.", "The hybrid's gaps of these glasses can miss those of real films by about 2 eV either way. Silica's is 9.9 eV against a measured 8.9 (Afanas'ev and Stesmans, 2000)."], "caution": "Some of these results are doubtful; see the notes after them.", "percent_of_stacks_with_a_gap": 90.0, "channel_gap_ev": 0.019, "values": {"electron_barrier_ev": 1.361, "hole_barrier_ev": 3.436, "insulator_gap_ev": 4.816, "density_g_cm3": 3.211, "optical_permittivity": 4.547}, "standard_errors_of_sampling": {"electron_barrier_ev": 0.089, "hole_barrier_ev": 0.1, "insulator_gap_ev": 0.05, "density_g_cm3": 0.07, "optical_permittivity": 0.113}, "standard_deviation_between_stacks_ev": 0.268, "with_the_glass_edges_from": {"r2scan": {"electron_barrier_ev": 0.616, "hole_barrier_ev": 2.684}, "hse06": {"electron_barrier_ev": 1.159, "hole_barrier_ev": 3.322}, "dielectric_dependent_pbe0_at_rest": {"electron_barrier_ev": 1.412, "hole_barrier_ev": 3.556}}, "tests_of_the_structures": {"stacks": {"calculated": 10, "passed": 10}, "cells_of_the_glass": {"calculated": 6, "passed": 6}}, "definitions": "The barrier for holes is the channel's valence edge less the insulator's, and that for electrons is the insulator's conduction edge less the channel's. By our own rule, the glass's valence edge passes over one filled level for every 20 anions, which in oxides usually puts it 0.2 to 0.7 eV under the highest, and with nitrogen can put it further. Its conduction edge passes over up to as many empty levels that are spread over fewer than ten atoms.", "notes_on_the_results": {"caveats": ["The channel has next to no gap in this calculation, and any that the real one has would lower the barrier for electrons."]}, "run_times": ["r²SCAN and HSE06 on the channel's crystal in our DFT code (8 atoms): 55 s on 16 vCPUs (Intel Xeon).", "melt and quench of the insulator on the channel with PET-MAD, 10 runs (236 atoms): 845 to 1,771 s each on 16 vCPUs (AMD EPYC, Intel Xeon).", "r²SCAN relaxation of the stack in our DFT code, 10 runs (236 atoms): 274 to 532 s each on 16 vCPUs (AMD EPYC, Intel Xeon).", "melt, quench and vibrations of the glass with PET-MAD, on its energy's gradient, 6 runs (105 atoms): 2,261 to 3,244 s each on 4 vCPUs (Intel Xeon).", "r²SCAN relaxation of the glass in our DFT code, 6 runs (105 atoms): 160 to 539 s each on 16 vCPUs (AMD EPYC).", "levels of the glass in our DFT code, once with HSE06 and twice with dielectric-dependent PBE0, 6 runs (105 atoms): 272 to 1,364 s each on 16 vCPUs (AMD EPYC, Intel Xeon)."]}